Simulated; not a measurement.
{"formula": "GaSe", "space_group": "P6_3mc", "property": "point defect", "of": {"defect": "F on Se's site", "site": ["Se", "2a", 0, 0, 0.3612]}, "method": {"name": "HSE06 supercell at one k-point, with the atoms held where r²SCAN+rVV10 left them after a search in PBEsol, and corrected for its size", "program": "VASP 6.6.1, with our DFT code for the band gap and the permittivities, and pydefect 0.10.1 for the correction"}, "notes": ["Only the nearest neighbours are listed, so longer bonds may be left out.", "The remaining notes are on the crystal's structure and ground state.", "The gap in r²SCAN+rVV10 is typically 20 to 30% too narrow, by our tests."], "caution": "Some of these results are doubtful; see the notes after them.", "values": {"host_band_gap_eV": 1.86, "stable_charges": [1, 0, -1], "transition_levels": [{"charges": "+1/0", "above_valence_band_eV": 0.84, "below_conduction_band_eV": 1.02}, {"charges": "0/-1", "above_valence_band_eV": 0.97, "below_conduction_band_eV": 0.89}]}, "structure": {"cell": {"a": 3.755, "c": 32.175}, "sites": [["Ga", "2a", 0, 0, 0], ["Ga", "2a", 0, 0, 0.0756], ["Ga", "2b", "1/3", "2/3", 0.2496], ["Ga", "2b", "1/3", "2/3", 0.3252], ["Se", "2a", 0, 0, 0.2137], ["Se", "2a", 0, 0, 0.3612], ["Se", "2b", "1/3", "2/3", 0.464], ["Se", "2b", "1/3", "2/3", 0.6116]], "relaxed_in": "r²SCAN+rVV10", "starting_structure": "a measured one from the Crystallography Open Database"}, "ground_state": {"method": "r²SCAN+rVV10", "program": "our DFT code", "energy_above_hull_meV_per_atom": 0, "magnetic_order": "none"}, "notes_on_the_results": {"notes": ["Charges from +1 to −1 were calculated, in a supercell of 144 atoms whose images lie 11.3 Å apart. There, at one mean-value k-point, away from Γ, VASP relaxed twelve defect structures with PBEsol, and then, with r²SCAN+rVV10, the best at each charge that the defect held. A relaxation stops, often at its first step in the second functional, once it is predicted to gain under 4 meV more in the first or 8 meV in the second, and that gain is counted. One that runs out of steps may have up to 50 meV left. The size correction (after Kumagai and Oba) uses a static permittivity taken as 6.0 to 10.3 by axis. In our DFT code's perturbation theory with r²SCAN a polar vibration is too near zero in frequency to fix the permittivity, and that vibration is taken as real and very soft. Of three sites it is on the one that is lowest at a charge of +1, by 0.00 and 0.00 eV in PBEsol. Its other charges were started only there, and on another site its levels may differ. Of the four sites that Se has, only three were calculated.", "VASP then ran HSE06 on three of the defect's structures and on the perfect cell, with the atoms held. Those are the states that were stable in r²SCAN or might become so, and the hybrid hasn't tested any other charge. The valence-band top is the perfect cell's highest level, moved by r²SCAN's step from its k-point to the true top, and the gap of 1.9 eV is HSE06's by our DFT code.", "As the Fermi level rises through the gap, the defect's charge goes from +1 to 0, then −1. (+1/0) lies 0.84 eV above the valence-band top and 1.02 eV below the conduction-band bottom. (0/−1) lies 0.97 eV above the valence-band top and 0.89 eV below the conduction-band bottom.", "Counting from the valence-band top, the study from r²SCAN+rVV10's energies, in the same gap, has (+1/0) at 0.71 eV; (0/−1) at 0.85 eV.", "At a charge of +1, it has 3 Ga at 2.18 to 2.26 Å, where Se had 3 Ga at 2.46 Å, and lies 0.7 Å off the site. At a charge of 0, with one unpaired electron and 41% of the atoms' spin on one Ga, it has 2 Ga at 1.98 to 2.06 Å, where Se had 3 Ga at 2.46 Å (of which 1 Ga is now 2.79 Å away), and lies 0.8 Å off the site. At a charge of −1, it has 2 Ga at 1.91 to 2.12 Å, where Se had 3 Ga at 2.46 Å (of which 1 Ga is now 2.99 Å away), and lies 1.0 Å off the site.", "The charge 0 is stable by only 0.07 eV, which is within this method's error, so it may not be stable at all."], "on_the_method": {"known_error": "Twenty donors' levels were 0.13 eV from measured ones on average, but the eight deeper than 0.1 eV were 0.3 off and the worst 1.2."}}, "run_times": {"this_property": ["Our DFT code, r²SCAN single point, 2 runs (16 atoms): 11 s (36 k-points) and 18 s (200 k-points) on 4 vCPUs (AMD EPYC).", "Our DFT code, r²SCAN single point with band energies, 2 runs (16 atoms, 36 k-points): 21 s (bands at 42 k-points) and 29 s (bands at 3 k-points) on 4 vCPUs.", "Our DFT code, HSE06 single point with band energies (16 atoms, 49 k-points, bands at 3 k-points): 3.7 min on 16 vCPUs (Intel Xeon).", "Our DFT code, r²SCAN single point with band energies (16 atoms, 64 k-points, bands at 4 k-points): 18 s on 4 vCPUs (Intel Xeon 6975P-C).", "Our DFT code, r²SCAN DFPT Γ-point phonons, permittivity and Born charges with their ground state (16 atoms, 64 k-points, 288-point k-mesh for the density and further k-points of its own for the field's response): 3.0 min on 16 vCPUs (AMD EPYC).", "pydefect, finite-size charge corrections, 13 runs: 2 to 5 s each on 4 vCPUs (Intel Xeon), summing to 45 s.", "Its runs, timed or not, include those on the perfect crystal, and the semilocal search for the defect's structures."]}}